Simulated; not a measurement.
{"material": "amorphous SiO₂/largely crystalline HfO₂ with an oxide layer of 50% Sc and 50% Tc", "family": "dipole layers between amorphous silica and largely crystalline hafnia", "design": {"dopant": "Sc", "codopant": "Tc", "share": 50}, "added_cations_1e14_per_cm2": {"Sc": 3.63, "Tc": 3.63}, "method": "Learned potentials made this structure. NEP89 quenched the two films, and PET-MAD relaxed them, and then, with every mass set to 25 u, melted the middle of the stack at 5000 K, held it at 3200 K for 4.5 ps, cooled it to 1400 K in 9 ps and then to 100 K, and relaxed it. r²SCAN at 500 eV (PAW, Γ point, dipole correction) then relaxed it for up to 12 steps, towards 0.12 eV/Å. Atoms tagged 0 stayed where the potentials put them, and those tagged 2 moved as one body. The undoped stacks' and crystalline oxides' values were calculated beforehand in the DFT code, with the same PAW files. A threshold shift is the vacuum step of a blank, which is the same stack with a layer of HfO₂, less this stack's. In trials with Tc alone, no chain of bonds joined the silica to the hafnia in 8 of 11 cells. The shift of such a cell is that of two separate faces with the oxide between them, and not of a bonded gate stack.", "check_against_measurements": "This method missed its check: for six elements, differences between mean shifts were 0.32 V off, where 0.25 was allowed and predicting no change gives 0.44. That supports a large change's direction, and not its size. The other quantities are unchecked. Measured with Sc alone, in other stacks: −0.05 V for a whole film of its oxide, with fixed charge taken out (Adachi et al., ECS Transactions 11(4), 157, 2007). No measured shift was compared for Tc.", "limits": "There is no silicon channel, gate metal or fixed charge, and the layer was put at the interface by hand. The potentials have no explicit long-range electrostatics. PET-MAD's energies favour large dipoles more than r²SCAN's do, so it probably exaggerates differences between layers. The slab's free faces can set its gap. The melt's height is fixed by an assumed volume for each oxide, which the added thickness mostly repeats.", "note": "This is one small glass. Its step scatters from glass to glass by 0.6 to 1.2 V, depending on the layer, so only the mean of many is a prediction. A state's shares are as the DFT code divides it among the atoms, and another division would give other shares.", "zero_of_the_shifts": "The blank only adds HfO₂ to HfO₂, which should shift nothing, yet its vacuum step lies 0.26 ± 0.05 V from that of the stack with no layer, for an unknown cause. So the zero of these shifts is unsure by about that much, and those from the blank were mostly more negative than the measured ones. This layer's mean shift is negative from the blank and positive from the stack with no layer, so the calculation doesn't show which way it moves a threshold.", "threshold_shift_of_all_cells_V": {"mean": -0.241, "standard_error": 0.084, "cells": 105, "mean_from_the_stack_with_no_layer": 0.039}, "left_out_of_the_mean_because": "the gap was under 0.2 eV", "r2SCAN": {"vacuum_step_hafnia_less_silica_eV": -2.525, "slab_gap_eV": 0.019, "highest_filled_state_shares": {"O": 0.95, "Si": 0.05, "Hf": 0.0, "Tc": 0.0, "Sc": 0.0}, "lowest_empty_state_shares": {"O": 0.44, "Si": 0.0, "Hf": 0.03, "Tc": 0.53, "Sc": 0.0}, "threshold_shift_V": 1.23, "largest_force_left_eV_per_angstrom": 0.107, "dopants": {"Sc": {"effective_coordination_number": 3.94, "oxygen_bond_angstrom": 2.01, "share_of_its_oxygens_on_Si": 0.38, "share_of_its_oxygens_on_Hf": 0.38}, "Tc": {"effective_coordination_number": 4.29, "oxygen_bond_angstrom": 1.756, "share_of_its_oxygens_on_Si": 0.06, "share_of_its_oxygens_on_Hf": 0.5}}, "Si_O_Si_bridges": 42, "oxygens_on_one_Si": 12, "O_O_bonds": 0}, "structure_from_the_learned_potentials": {"cell_angstrom": [10.5, 10.5, 31.0], "elements": "O O Si O O O O Si O O O Si O O O Si O Si Si O O O O O O O Si O Si Si O O O Si O O Si O Si O Si O O O O Si O O Si O Si O O O O Si O O Si O O Si Si O O Si Si O Si Si O O O O Hf O O O O O O O O O Hf Hf O Hf Hf O O Hf O Hf O O O Hf O Hf Hf O O O O O O Hf Hf O O O Hf Hf O O Hf O Hf O O Hf O O O Hf O O O O Hf Hf O Hf O O O Hf O O O O Hf Hf Tc O O Sc O O O O Sc O O O O O Tc O Sc O O Sc O O Tc O O O O Tc", "tags": "1000100110000110010010110010011010101111100110011111001110000100111100112212111222122212111221121121212122212211121212112222122111122211211121211111111111111111111111111111", "positions_angstrom": [[6.5, 9.088, 10.14], [10.329, 9.98, 5.72], [3.38, 1.358, 6.423], [6.757, 5.049, 8.617], [0.647, 9.356, 10.29], [6.169, 8.656, 5.92], [4.841, 9.188, 8.102], [3.954, 8.909, 12.109], [8.173, 4.895, 15.102], [3.032, 5.545, 5.495], [8.821, 7.913, 5.796], [7.364, 7.682, 6.463], [7.902, 3.769, 6.648], [8.638, 7.382, 10.347], [2.886, 2.057, 10.519], [0.332, 0.782, 6.538], [10.494, 8.426, 7.828], [4.128, 2.103, 9.432], [10.331, 9.633, 8.917], [9.469, 2.91, 8.644], [9.076, 4.771, 10.639], [4.723, 3.605, 9.244], [0.13, 8.715, 12.947], [5.256, 0.945, 9.723], [10.488, 4.592, 6.94], [1.016, 7.548, 5.529], [10.07, 3.727, 9.924], [3.54, 8.05, 6.157], [9.413, 3.357, 7.083], [4.763, 4.916, 15.025], [3.484, 4.051, 14.681], [0.295, 0.471, 8.142], [0.187, 2.569, 10.887], [10.304, 8.426, 6.198], [4.996, 7.71, 12.402], [1.853, 0.997, 6.102], [1.129, 9.373, 11.841], [5.215, 5.574, 10.86], [2.56, 1.336, 16.952], [7.291, 6.238, 12.2], [1.576, 2.05, 11.502], [9.912, 2.078, 6.216], [6.963, 6.157, 6.16], [6.814, 3.438, 10.866], [0.843, 4.63, 9.411], [3.625, 4.202, 6.261], [1.872, 6.428, 7.66], [2.405, 8.43, 12.127], [7.831, 8.479, 9.483], [4.001, 9.369, 10.554], [5.966, 4.401, 9.946], [1.481, 6.242, 13.75], [3.558, 1.579, 8.03], [3.666, 2.724, 5.571], [8.501, 4.222, 19.963], [5.168, 9.82, 9.571], [3.503, 0.044, 17.438], [4.324, 0.111, 5.956], [2.386, 6.914, 6.176], [5.187, 4.408, 6.628], [7.48, 7.823, 8.063], [8.682, 6.154, 11.408], [4.714, 9.126, 6.501], [2.556, 3.998, 7.484], [6.137, 0.759, 15.885], [0.164, 7.176, 13.587], [5.683, 6.256, 12.258], [1.48, 0.49, 12.133], [6.7, 4.818, 7.005], [1.29, 4.928, 7.896], [9.798, 6.314, 12.528], [8.777, 9.774, 9.287], [6.483, 5.624, 25.441], [1.233, 8.378, 23.68], [1.387, 0.439, 21.383], [1.225, 5.651, 23.489], [10.051, 9.78, 21.79], [9.992, 6.973, 21.54], [6.514, 4.835, 21.783], [4.737, 8.38, 23.669], [4.736, 0.405, 23.484], [6.483, 0.374, 25.436], [2.9, 6.925, 21.45], [2.981, 5.626, 25.435], [9.986, 9.498, 23.978], [8.231, 1.661, 25.073], [9.951, 1.852, 21.878], [8.232, 6.91, 25.071], [9.972, 8.446, 20.036], [4.781, 3.599, 20.191], [0.682, 6.777, 19.31], [4.733, 1.663, 25.067], [4.732, 3.129, 23.678], [4.942, 0.798, 21.455], [8.755, 1.872, 19.656], [9.983, 8.063, 25.505], [1.809, 7.818, 16.634], [4.544, 5.372, 21.221], [6.481, 8.066, 25.492], [2.969, 6.256, 17.516], [4.733, 6.915, 25.062], [3.104, 1.669, 21.13], [6.481, 2.815, 25.502], [6.491, 9.862, 21.919], [1.229, 3.126, 23.678], [9.98, 5.621, 25.441], [8.239, 8.375, 23.68], [8.183, 0.387, 21.319], [9.978, 4.245, 23.971], [9.98, 2.813, 25.498], [8.164, 7.036, 17.273], [9.997, 4.407, 21.84], [8.37, 5.647, 21.403], [2.979, 4.246, 23.971], [0.946, 1.834, 19.924], [2.986, 8.065, 25.492], [1.683, 9.361, 17.893], [9.986, 0.373, 25.45], [10.497, 6.886, 16.917], [2.778, 4.378, 21.78], [2.98, 2.814, 25.498], [2.986, 9.498, 23.967], [8.238, 0.399, 23.493], [4.734, 5.65, 23.485], [1.322, 9.509, 19.926], [1.231, 1.662, 25.07], [2.987, 0.374, 25.434], [4.486, 5.921, 16.263], [5.35, 7.044, 20.369], [4.818, 10.114, 19.869], [2.743, 3.231, 19.758], [6.483, 4.247, 23.972], [8.229, 3.122, 23.678], [1.23, 6.912, 25.069], [5.988, 8.354, 17.998], [6.021, 1.721, 18.469], [8.23, 5.65, 23.489], [1.218, 5.843, 21.076], [9.595, 4.934, 17.421], [3.078, 9.736, 21.871], [1.228, 0.403, 23.489], [1.487, 5.362, 16.566], [6.489, 9.498, 23.967], [3.864, 8.364, 20.435], [9.062, 3.911, 16.123], [8.073, 2.684, 16.79], [6.283, 5.44, 18.378], [3.268, 1.344, 13.589], [5.319, 2.017, 13.576], [10.234, 8.66, 17.946], [2.818, 1.55, 15.397], [3.113, 5.273, 19.302], [6.659, 3.08, 19.631], [1.966, 2.85, 12.851], [6.65, 1.835, 21.251], [10.462, 3.357, 15.262], [8.388, 9.668, 19.822], [0.799, 4.161, 19.828], [6.39, 2.138, 14.897], [5.375, 5.524, 13.682], [1.637, 4.444, 14.43], [1.118, 0.644, 17.216], [8.052, 7.073, 19.901], [5.423, 0.024, 17.976], [7.91, 2.131, 14.197], [4.096, 10.138, 13.134], [9.962, 2.946, 20.429], [2.892, 2.601, 17.901], [5.865, 3.723, 15.586], [9.982, 7.234, 15.071], [3.246, 8.045, 18.62], [6.945, 7.002, 18.473]]}, "structure_after_r2SCAN": {"cell_angstrom": [10.5, 10.5, 31.0], "elements": "O O Si O O O O Si O O O Si O O O Si O Si Si O O O O O O O Si O Si Si O O O Si O O Si O Si O Si O O O O Si O O Si O Si O O O O Si O O Si O O Si Si O O Si Si O Si Si O O O O Hf O O O O O O O O O Hf Hf O Hf Hf O O Hf O Hf O O O Hf O Hf Hf O O O O O O Hf Hf O O O Hf Hf O O Hf O Hf O O Hf O O O Hf O O O O Hf Hf O Hf O O O Hf O O O O Hf Hf Tc O O Sc O O O O Sc O O O O O Tc O Sc O O Sc O O Tc O O O O Tc", "tags": "1000100110000110010010110010011010101111100110011111001110000100111100112212111222122212111221121121212122212211121212112222122111122211211121211111111111111111111111111111", "positions_angstrom": [[6.528, 9.047, 10.144], [10.329, 9.98, 5.72], [3.38, 1.358, 6.423], [6.757, 5.049, 8.617], [0.676, 9.337, 10.266], [6.169, 8.656, 5.92], [4.841, 9.188, 8.102], [4.008, 8.879, 12.077], [8.414, 4.797, 14.843], [3.032, 5.545, 5.495], [8.821, 7.913, 5.796], [7.364, 7.682, 6.463], [7.902, 3.769, 6.648], [8.741, 7.364, 10.263], [2.981, 2.004, 10.543], [0.332, 0.782, 6.538], [10.494, 8.426, 7.828], [4.179, 2.078, 9.408], [10.331, 9.633, 8.917], [9.469, 2.91, 8.644], [9.07, 4.712, 10.64], [4.723, 3.605, 9.244], [0.226, 8.688, 12.918], [5.336, 0.943, 9.664], [10.488, 4.592, 6.94], [1.016, 7.548, 5.529], [10.095, 3.699, 9.912], [3.54, 8.05, 6.157], [9.413, 3.357, 7.083], [5.013, 4.739, 14.889], [3.742, 3.925, 14.431], [0.295, 0.471, 8.142], [0.243, 2.533, 10.849], [10.304, 8.426, 6.198], [5.047, 7.684, 12.377], [1.853, 0.997, 6.102], [1.199, 9.352, 11.793], [5.301, 5.56, 10.855], [3.038, 1.217, 16.818], [7.401, 6.326, 12.132], [1.625, 2.009, 11.463], [9.912, 2.078, 6.216], [6.963, 6.157, 6.16], [6.829, 3.377, 10.81], [0.85, 4.627, 9.415], [3.625, 4.202, 6.261], [1.872, 6.428, 7.66], [2.467, 8.394, 12.055], [7.866, 8.466, 9.469], [4.057, 9.411, 10.552], [5.986, 4.387, 9.916], [1.649, 6.201, 13.607], [3.558, 1.579, 8.03], [3.666, 2.724, 5.571], [9.084, 4.005, 19.83], [5.224, 9.813, 9.55], [3.989, -0.081, 17.274], [4.324, 0.111, 5.956], [2.386, 6.914, 6.176], [5.187, 4.408, 6.628], [7.48, 7.823, 8.063], [8.78, 6.156, 11.34], [4.714, 9.126, 6.501], [2.556, 3.998, 7.484], [6.452, 0.58, 15.627], [0.325, 7.126, 13.476], [5.802, 6.27, 12.219], [1.547, 0.457, 12.087], [6.7, 4.818, 7.005], [1.29, 4.928, 7.896], [9.934, 6.29, 12.428], [8.784, 9.784, 9.303], [7.151, 5.448, 25.258], [1.901, 8.202, 23.497], [2.088, 0.204, 21.213], [1.893, 5.474, 23.306], [10.733, 9.626, 21.6], [10.661, 6.782, 21.314], [7.143, 4.713, 21.599], [5.405, 8.204, 23.486], [5.404, 0.229, 23.3], [7.152, 0.198, 25.253], [3.535, 6.75, 21.272], [3.649, 5.449, 25.252], [10.654, 9.322, 23.795], [8.9, 1.485, 24.89], [10.462, 1.734, 21.707], [8.9, 6.734, 24.888], [10.59, 8.286, 19.88], [5.412, 3.514, 19.954], [1.302, 6.57, 19.047], [5.401, 1.487, 24.884], [5.4, 2.952, 23.495], [5.616, 0.541, 21.237], [9.499, 1.716, 19.324], [10.651, 7.887, 25.322], [2.206, 7.647, 16.404], [5.179, 5.229, 21.048], [7.149, 7.889, 25.309], [3.267, 6.052, 17.408], [5.401, 6.739, 24.879], [3.815, 1.466, 20.951], [7.149, 2.639, 25.319], [7.166, 9.675, 21.733], [1.897, 2.95, 23.494], [10.648, 5.445, 25.258], [8.907, 8.199, 23.497], [8.82, 0.238, 21.139], [10.646, 4.069, 23.788], [10.648, 2.637, 25.315], [8.69, 7.034, 17.287], [10.685, 4.244, 21.648], [9.017, 5.462, 21.228], [3.648, 4.07, 23.788], [1.621, 1.635, 19.857], [3.654, 7.888, 25.309], [2.202, 9.193, 17.651], [10.654, 0.196, 25.266], [10.883, 6.753, 16.752], [3.429, 4.185, 21.605], [3.649, 2.638, 25.314], [3.654, 9.321, 23.784], [8.907, 0.223, 23.31], [5.402, 5.474, 23.302], [2.015, 9.277, 19.748], [1.899, 1.485, 24.886], [3.656, 0.197, 25.251], [4.778, 5.625, 16.217], [5.902, 6.889, 20.079], [5.439, 9.861, 19.653], [3.377, 3.034, 19.631], [7.151, 4.07, 23.789], [8.898, 2.945, 23.495], [1.898, 6.736, 24.886], [6.433, 8.157, 17.785], [6.539, 1.499, 18.302], [8.898, 5.473, 23.306], [1.879, 5.634, 20.836], [9.863, 4.834, 17.176], [3.762, 9.541, 21.683], [1.897, 0.227, 23.306], [1.792, 5.203, 16.378], [7.158, 9.322, 23.784], [4.354, 8.195, 20.141], [9.318, 3.83, 15.865], [8.349, 2.577, 16.515], [6.888, 5.292, 18.188], [3.47, 1.372, 13.422], [5.562, 1.849, 13.306], [10.759, 8.527, 17.836], [3.247, 1.486, 15.278], [3.588, 5.111, 19.218], [7.228, 2.916, 19.347], [2.03, 2.814, 12.802], [7.287, 1.645, 20.977], [10.711, 3.264, 15.005], [9.022, 9.51, 19.67], [1.384, 3.937, 19.577], [6.646, 1.959, 14.613], [5.602, 5.52, 13.642], [1.88, 4.402, 14.273], [1.608, 0.516, 17.103], [8.555, 6.939, 19.854], [5.937, -0.162, 17.7], [8.161, 1.989, 13.912], [4.16, 10.082, 13.124], [10.584, 2.748, 20.236], [3.434, 2.468, 17.762], [6.124, 3.524, 15.345], [10.192, 7.14, 14.985], [3.773, 7.865, 18.321], [7.419, 6.89, 18.414]]}, "run_times": ["melt and quench of 2 cells with the learned potential PET-MAD, 64 runs (172 atoms): 2,296 to 7,483 s each on 4 vCPUs (AMD EPYC, Intel Xeon).", "r²SCAN relaxation, 128 runs (172 atoms): 174 to 1,281 s each on 16 vCPUs (AMD EPYC, Intel Xeon).", "HSE06 single point, 4 runs (172 atoms): 741 to 2,002 s each on 16 vCPUs (AMD EPYC, Intel Xeon)."]}